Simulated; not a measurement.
{"formula": "LaSc2Ru", "space_group": "P4/mmm", "property": "relaxed structure and formation energy", "method": {"name": "r²SCAN", "program": "dft", "known_error": "On alloys and other crystals with few anions or none in our tests, it missed measured formation enthalpies by 0.05 eV per atom and volumes by 1.5% on average. Its competing phases and elements may have used any of our builds. Put on one zero, their energies agreed within 0.13 meV per atom in nine of ten, but about one magnetic run in fifty ended in another state."}, "notes": ["A learned potential took the relaxation's first steps, and DFT finished it. No distortion of lower symmetry was looked for, except any that an order of spins or orbitals brings, so the crystal may be unstable against one.", "The hull is built from a list of measured and predicted phases of these elements, in the same method. Most of those were relaxed by a learned potential and then loosely by DFT, which in a few left the potential's cell as it was.", "In our tests the cohesive energies of 22 transition metals missed by 0.4 eV per atom on average, and a compound carries its elements' errors in proportion.", "The states at the Fermi level are averaged over about 0.1 eV.", "The formation energy is relative to double hcp La, hcp Sc (ferromagnetic in r²SCAN, unlike the real metal; the moments lower that metal by about 40 meV per Sc atom) and hcp Ru.", "Our list of phases has no other structure of this formula, so none was compared."], "structure": {"cell": {"a": 3.273, "c": 8.835}, "sites": [["La", "1a", 0, 0, 0], ["Sc", "2h", 0.5, 0.5, 0.33], ["Ru", "1b", 0, 0, 0.5]], "relaxed_in": "r²SCAN", "before_relaxation": {"source": "a calculated one from the Alexandria database", "space_group": "P4/mmm", "cell": {"a": 3.29, "c": 8.68}, "sites": [["La", "1a", 0, 0, 0], ["Sc", "2h", 0.5, 0.5, 0.3261], ["Ru", "1b", 0, 0, 0.5]]}}, "values": {"formation_energy_eV_per_atom": -0.339, "energy_above_hull_meV_per_atom": 41, "cohesive_energy_eV_per_atom": 4.91, "band_gap_eV": 0.0, "states_at_fermi_level_per_eV_per_atom": 0.81, "unenhanced_sommerfeld_coefficient_mJ_per_K2_per_mol_of_atoms": 1.9, "density_g_per_cm3": 5.79, "volume_Å3_per_atom": 23.66, "magnetic_order": "none", "dimensions_of_bonding": 3, "is_polar": false, "nearest_neighbours_Å": {"Sc–Ru": 2.76, "La–La": 3.27}, "neighbours": {"La": "4 La at 3.27 Å and 8 Sc at 3.72 Å [distorted cuboctahedron]", "Sc": "4 Ru at 2.76 Å, 5 Sc (1 at 3.00 and 4 at 3.27 Å) and 4 La at 3.72 Å", "Ru": "8 Sc at 2.76 Å [cube]"}, "shortest_distances_of_other_pairs_Å": {"Ru–Ru": 3.27}, "lowest_mixture_of_other_formulas": [{"formula": "Sc2Ru", "space_group": "I4/mmm", "share_of_atoms": 0.75, "formation_energy_eV_per_atom": -0.506, "structure_is_from": "OQMD"}, {"formula": "La", "share_of_atoms": 0.25}], "energy_above_that_mixture_meV_per_atom": 41}, "notes_on_the_results": {"notes": ["No lower state came from starting with parallel or opposed spins."]}, "run_times": {"relaxation_and_ground_state": ["The learned potential PET-MAD, first guess at the structure, which DFT may not use (4 atoms): 12 s on 4 vCPUs (Intel Xeon).", "r²SCAN single point, 17 runs: from 5 s (4 atoms, 324 k-points, light settings) to 23 s (8 atoms, 200 k-points, spin-polarised, light settings) on 4 vCPUs (AMD EPYC), summing to 3.0 min.", "r²SCAN relaxation (4 atoms, 384 k-points, 5 steps): 12 s on 4 vCPUs (AMD EPYC).", "r²SCAN relaxation (4 atoms, 2,250 k-points, 5 steps): 13 s on 16 vCPUs (AMD EPYC).", "r²SCAN single point with band energies (4 atoms, 432 k-points, bands at 234 k-points): 12 s on 4 vCPUs (AMD EPYC).", "Together these used 18 vCPU-minutes."]}}